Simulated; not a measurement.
{"formula": "MoFeGe", "space_group": "F-43m", "property": "relaxed structure and formation energy", "method": {"name": "r²SCAN", "program": "dft", "known_error": "On alloys and other crystals with few anions or none in our tests, it missed measured formation enthalpies by 0.05 eV per atom and volumes by 1.5% on average. Its competing phases and elements may have used one too. Put on one zero, their energies agreed within 0.13 meV per atom in nine of ten, but about one magnetic run in fifty ended in another state."}, "notes": ["A learned potential took the relaxation's first steps, and DFT finished it. No distortion of lower symmetry was looked for, except any that an order of spins or orbitals brings, so the crystal may be unstable against one.", "The hull is built from a list of measured and predicted phases of these elements, in the same method. Most of those were relaxed by a learned potential and then loosely by DFT, which in a few left the potential's cell as it was.", "In our tests the cohesive energies of 22 transition metals missed by 0.4 eV per atom on average, and a compound carries its elements' errors in proportion.", "The formation energy is relative to bcc Mo, ferromagnetic bcc Fe and diamond Ge.", "Our list of phases has no other structure of this formula, so none was compared.", "r²SCAN puts the magnetic metals Cr, Fe and Co too low in energy beside many of their compounds, so one that has been made can seem unstable, most of all where that element is among its competing phases. In our tests, the formation energies of CoSb, Co₂P, Zr₂Co, HfCo₂, FeGe, FeSi and Cr₃Si lay about 0.1 to 0.2 eV per atom above measured ones, but those of Pt's alloys with Cr or Fe (CrPt₃, FePt, FePt₃ and Fe₃Pt) lay about as far below.", "In an intermetallic compound, boride, carbide or silicide of a transition metal, the gap in r²SCAN can be too wide as well as too narrow."], "caution": "Some of these results are doubtful; see the notes after them.", "values": {"formation_energy_eV_per_atom": -0.048, "energy_above_hull_meV_per_atom": 70, "cohesive_energy_eV_per_atom": 4.77, "band_gap_eV": 0.05, "gap_is_direct": false, "least_direct_gap_eV": 0.85, "density_g_per_cm3": 8.58, "volume_Å3_per_atom": 14.48, "magnetic_order": "none", "dimensions_of_bonding": 3, "is_polar": false, "nearest_neighbours_Å": {"Fe–Ge": 2.42, "Mo–Fe": 2.42}, "neighbours": {"Mo": "4 Fe at 2.42 Å and 6 Ge at 2.79 Å", "Fe": "4 Ge at 2.42 Å and 4 Mo at 2.42 Å", "Ge": "4 Fe at 2.42 Å and 6 Mo at 2.79 Å"}, "shortest_distances_of_other_pairs_Å": {"Mo–Mo": 3.95, "Fe–Fe": 3.95, "Ge–Ge": 3.95}, "lowest_mixture_of_other_formulas": [{"formula": "Fe3Ge", "space_group": "Pm-3m", "share_of_atoms": 0.444, "formation_energy_eV_per_atom": -0.075, "structure_is_from": "the Materials Project"}, {"formula": "Mo3Ge", "space_group": "Pm-3n", "share_of_atoms": 0.356, "formation_energy_eV_per_atom": -0.155, "structure_is_from": "the Materials Project"}, {"formula": "MoGe2", "space_group": "Pnma", "share_of_atoms": 0.2, "formation_energy_eV_per_atom": -0.144, "structure_is_from": "the Materials Project"}], "energy_above_that_mixture_meV_per_atom": 70}, "structure": {"cell": {"a": 5.581}, "sites": [["Mo", "4a", 0, 0, 0], ["Fe", "4c", 0.25, 0.25, 0.25], ["Ge", "4b", 0.5, 0.5, 0.5]], "relaxed_in": "r²SCAN", "before_relaxation": {"source": "a calculated one from the Alexandria database", "space_group": "F-43m", "cell": {"a": 5.627}, "sites": [["Mo", "4a", 0, 0, 0], ["Fe", "4c", 0.25, 0.25, 0.25], ["Ge", "4b", 0.5, 0.5, 0.5]]}}, "notes_on_the_results": {"notes": ["With a gap as narrow as this crystal's, r²SCAN can put the wrong valley lowest, as it does in Ge.", "The relaxed crystal is itself among the listed phases, one from OQMD.", "No lower state came from starting with parallel or opposed spins.", "The band gap is indirect, from L to X. The least direct gap lies at X."]}, "run_times": {"relaxation_and_ground_state": ["The learned potential PET-OMat, first guess at the structure, which DFT may not use (3 atoms): 12 s on 4 vCPUs (AMD EPYC).", "r²SCAN single point, 8 runs: from 6 s (3 atoms, 6×6×6 k-mesh, spin-polarised) to 31 s (6 atoms, 432 k-points, spin-polarised, light settings) on 4 vCPUs (AMD EPYC), summing to 95 s.", "r²SCAN relaxation, 2 runs (3 atoms): 7 s (1,024 k-points, 5 steps) and 16 s (17×17×17 k-mesh, 2 steps) on 4 vCPUs (AMD EPYC).", "r²SCAN relaxation, 2 runs (6 atoms, 500 k-points, spin-polarised, 7 steps): 13 to 25 s each on 16 vCPUs.", "r²SCAN single point with band energies, 2 runs (3 atoms, 8×8×8 k-mesh): 6 s (bands at 6 k-points) and 7 s (bands at 110 k-points) on 4 vCPUs (AMD EPYC).", "Together these used 20 vCPU-minutes."]}}